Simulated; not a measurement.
{"material": "amorphous Si₀.₈Ge₀.₂O₁.₇₁N₀.₁₉ on 4H-SiC", "family": "amorphous insulators on GaN and silicon carbide", "design": {"channel": "4H-SiC", "host": "Si", "guest": "Ge", "share": 0.2, "nitrogen": 0.1}, "what": "one periodic stack of amorphous Si₀.₈Ge₀.₂O₁.₇₁N₀.₁₉ and 4H-SiC(0001), with two interfaces", "formula": "C120Ge7H24N8O70Si148", "method": "Quenched from the melt with the learned potential PET-MAD, and partly relaxed in r²SCAN with the channel's inner planes held. The barriers use this stack's line-up, HSE06 edges for the channel, and dielectric-dependent PBE0 edges for the vibrating glass. The channel is two mirrored halves, whose backs are capped with hydrogen and face each other across a gap.", "check_against_measurements": {"summary": "Barriers for holes were compared with 18 photoemission values from three groups, mostly of simple oxides on GaN. A change of insulator within one group's values was 0.63 eV off, against 1.03 eV for predicting no change, but among the metal oxides alone it was hardly better than predicting no change. Barriers for electrons failed the same check (1.6 eV off, no better than no change), and oxynitrides, the interface's own dipole and the other properties are unchecked.", "properties": {"barrier for holes": {"bar": "missed, with an error in a change of 0.63 eV, where 0.5 was allowed and predicting no change gives 1.03", "least_change_taken_as_resolved": "0.65 eV"}}, "failed": {"barrier for electrons": "an error in a change of 1.63 eV, against a bar of 0.50 and 1.60 for predicting no change"}}, "known_limit": "Against 12 measured cases on GaN and SiC, ten of this method's conduction edges were within about 0.8 eV, as often high as low. MgO's was about 3 eV too low, and that of an oxide of Al and Ti 1.5 eV too high. So a change in the barrier for electrons between insulators was no better than predicting none.", "caveats": ["By our own rule, a cell is partly crystallised if its cations' strongest Bragg peak is over half a perfect crystal's. Glassy ones have 0.15 to 0.4 of it, and some lie between.", "The hybrid's gaps of these glasses can miss those of real films by about 2 eV either way. Silica's is 9.9 eV against a measured 8.9 (Afanas'ev and Stesmans, 2000), and MgO's barriers on GaN are 2.3 eV for holes and 0.1 for electrons, against a measured 1.2 and 2.8 (Supardan and colleagues, 2019)."], "against_photoemission": "This very pair wasn't compared. In the check's SiO₂ on 4H-SiC, the insulator's conduction edge over the channel's valence edge is 0.13 eV above one group's measured value, and the barrier for holes is 0.88 eV above one group's measured value. Nitrogen moves the valence edge, and this design may miss by another amount.", "quench_ps": 14.1, "partly_crystallised": false, "strongest_bragg_peak_of_the_cations": 0.217, "barriers_ev": {"electrons": 2.067, "holes": 2.272}, "r2scan_gap_at_one_k_point_ev": 0.013, "largest_force_left_ev_angstrom": 0.078, "structure_from_learned_potential": {"lattice_angstrom": [[9.228, 5.328, 0.0], [-9.228, 5.328, 0.0], [0.0, 0.0, 44.182]], "sites_fractional": [["Si", 0.9896, 0.4858, 0.6225], ["Si", 0.1478, 0.8156, 0.6245], ["Si", 0.0048, 0.0042, 0.6226], ["Si", 0.1677, 0.3418, 0.6198], ["Si", 0.3372, 0.6739, 0.6213], ["Si", 0.3264, 0.1608, 0.6195], ["Si", 0.4919, 0.4948, 0.6216], ["Si", 0.6644, 0.8335, 0.62], ["Si", 0.5001, 0.0038, 0.6203], ["Si", 0.6596, 0.3309, 0.6175], ["Si", 0.8261, 0.6624, 0.6203], ["Si", 0.8358, 0.1639, 0.6195], ["C", 0.1602, 0.6583, 0.609], ["C", 0.3242, 0.9902, 0.6078], ["C", 0.1649, 0.1706, 0.6063], ["C", 0.3344, 0.5056, 0.606], ["C", 0.5001, 0.8373, 0.6052], ["C", 0.4923, 0.3305, 0.6052], ["C", 0.6601, 0.6626, 0.6072], ["C", 0.835, 0.9971, 0.6069], ["C", 0.6678, 0.1667, 0.6053], ["C", 0.831, 0.498, 0.6062], ["C", 0.9954, 0.8323, 0.6074], ["C", 0.9983, 0.3309, 0.6052], ["Si", 0.1653, 0.6652, 0.5646], ["Si", 0.3308, 0.9969, 0.5642], ["Si", 0.166, 0.1674, 0.5635], ["Si", 0.3339, 0.5014, 0.5634], ["Si", 0.4999, 0.8342, 0.5631], ["Si", 0.4981, 0.333, 0.5629], ["Si", 0.6651, 0.6657, 0.5637], ["Si", 0.8341, 0.9994, 0.5636], ["Si", 0.6669, 0.1663, 0.5629], ["Si", 0.8337, 0.4999, 0.5634], ["Si", 0.9998, 0.8338, 0.5641], ["Si", 0.9999, 0.3334, 0.563], ["C", 0.1667, 0.5, 0.5491], ["C", 0.3333, 0.8333, 0.5491], ["C", 0.1667, 1.0, 0.5491], ["C", 0.3333, 0.3333, 0.5491], ["C", 0.5, 0.6667, 0.5491], ["C", 0.5, 0.1667, 0.5491], ["C", 0.6667, 0.5, 0.5491], ["C", 0.8333, 0.8333, 0.5491], ["C", 0.6667, 1.0, 0.5491], ["C", 0.8333, 0.3333, 0.5491], ["C", 0.0, 0.6667, 0.5491], ["C", 0.0, 0.1667, 0.5491], ["Si", 0.1667, 0.5, 0.5063], ["Si", 0.3333, 0.8333, 0.5063], ["Si", 0.1667, 1.0, 0.5063], ["Si", 0.3333, 0.3333, 0.5063], ["Si", 0.5, 0.6667, 0.5063], ["Si", 0.5, 0.1667, 0.5063], ["Si", 0.6667, 0.5, 0.5063], ["Si", 0.8333, 0.8333, 0.5063], ["Si", 0.6667, 1.0, 0.5063], ["Si", 0.8333, 0.3333, 0.5063], ["Si", 0.0, 0.6667, 0.5063], ["Si", 0.0, 0.1667, 0.5063], ["C", 0.1667, 0.6667, 0.492], ["C", 0.3333, 0.0, 0.492], ["C", 0.1667, 0.1667, 0.492], ["C", 0.3333, 0.5, 0.492], ["C", 0.5, 0.8333, 0.492], ["C", 0.5, 0.3333, 0.492], ["C", 0.6667, 0.6667, 0.492], ["C", 0.8333, 0.0, 0.492], ["C", 0.6667, 0.1667, 0.492], ["C", 0.8333, 0.5, 0.492], ["C", 0.0, 0.8333, 0.492], ["C", 0.0, 0.3333, 0.492], ["Si", 0.1667, 0.6667, 0.4493], ["Si", 0.3333, 0.0, 0.4493], ["Si", 0.1667, 0.1667, 0.4493], ["Si", 0.3333, 0.5, 0.4493], ["Si", 0.5, 0.8333, 0.4493], ["Si", 0.5, 0.3333, 0.4493], ["Si", 0.6667, 0.6667, 0.4493], ["Si", 0.8333, 0.0, 0.4493], ["Si", 0.6667, 0.1667, 0.4493], ["Si", 0.8333, 0.5, 0.4493], ["Si", 0.0, 0.8333, 0.4493], ["Si", 0.0, 0.3333, 0.4493], ["C", 1.0, 0.5, 0.4352], ["C", 0.1667, 0.8333, 0.4352], ["C", 0.0, 0.0, 0.4352], ["C", 0.1667, 0.3333, 0.4352], ["C", 0.3333, 0.6667, 0.4352], ["C", 0.3333, 0.1667, 0.4352], ["C", 0.5, 0.5, 0.4352], ["C", 0.6667, 0.8333, 0.4352], ["C", 0.5, 1.0, 0.4352], ["C", 0.6667, 0.3333, 0.4352], ["C", 0.8333, 0.6667, 0.4352], ["C", 0.8333, 0.1667, 0.4352], ["Si", 1.0, 0.5, 0.3923], ["Si", 0.1667, 0.8333, 0.3923], ["Si", 0.0, 0.0, 0.3923], ["Si", 0.1667, 0.3333, 0.3923], ["Si", 0.3333, 0.6667, 0.3923], ["Si", 0.3333, 0.1667, 0.3923], ["Si", 0.5, 0.5, 0.3923], ["Si", 0.6667, 0.8333, 0.3923], ["Si", 0.5, 1.0, 0.3923], ["Si", 0.6667, 0.3333, 0.3923], ["Si", 0.8333, 0.6667, 0.3923], ["Si", 0.8333, 0.1667, 0.3923], ["C", 0.1667, 0.6667, 0.378], ["C", 0.3333, 0.0, 0.378], ["C", 0.1667, 0.1667, 0.378], ["C", 0.3333, 0.5, 0.378], ["C", 0.5, 0.8333, 0.378], ["C", 0.5, 0.3333, 0.378], ["C", 0.6667, 0.6667, 0.378], ["C", 0.8333, 0.0, 0.378], ["C", 0.6667, 0.1667, 0.378], ["C", 0.8333, 0.5, 0.378], ["C", 0.0, 0.8333, 0.378], ["C", 0.0, 0.3333, 0.378], ["H", 0.1667, 0.6667, 0.3538], ["H", 0.3333, 0.0, 0.3538], ["H", 0.1667, 0.1667, 0.3538], ["H", 0.3333, 0.5, 0.3538], ["H", 0.5, 0.8333, 0.3538], ["H", 0.5, 0.3333, 0.3538], ["H", 0.6667, 0.6667, 0.3538], ["H", 0.8333, 0.0, 0.3538], ["H", 0.6667, 0.1667, 0.3538], ["H", 0.8333, 0.5, 0.3538], ["H", 0.0, 0.8333, 0.3538], ["H", 0.0, 0.3333, 0.3538], ["Si", 0.0092, 0.5098, 0.9996], ["Si", 0.1679, 0.8357, 0.9995], ["Si", 0.0002, 0.0087, 0.9981], ["Si", 0.1742, 0.343, 0.0001], ["Si", 0.34, 0.6722, 0.0007], ["Si", 0.3426, 0.1777, 0.998], ["Si", 0.5048, 0.5081, 0.9997], ["Si", 0.6682, 0.8341, 0.0009], ["Si", 0.5128, 0.0081, 0.9988], ["Si", 0.6737, 0.344, 0.0005], ["Si", 0.8453, 0.6754, 0.9989], ["Si", 0.8366, 0.1763, 0.003], ["C", 0.174, 0.6727, 0.015], ["C", 0.3404, 0.0062, 0.0115], ["C", 0.1714, 0.1717, 0.0128], ["C", 0.3398, 0.5065, 0.0156], ["C", 0.5048, 0.8397, 0.015], ["C", 0.5051, 0.3416, 0.0142], ["C", 0.6745, 0.6704, 0.0142], ["C", 0.8339, 0.0044, 0.0144], ["C", 0.6689, 0.1749, 0.0158], ["C", 0.8414, 0.5076, 0.0145], ["C", 0.0049, 0.844, 0.0142], ["C", 0.0063, 0.3413, 0.0148], ["Si", 0.1678, 0.6673, 0.057], ["Si", 0.3346, 0.0011, 0.0557], ["Si", 0.1675, 0.167, 0.056], ["Si", 0.3344, 0.5009, 0.0572], ["Si", 0.5005, 0.8345, 0.0571], ["Si", 0.5005, 0.3349, 0.0567], ["Si", 0.6682, 0.6669, 0.0567], ["Si", 0.8334, 0.0, 0.0569], ["Si", 0.6663, 0.1679, 0.0575], ["Si", 0.8348, 0.5014, 0.0567], ["Si", 0.0005, 0.8355, 0.0565], ["Si", 0.0015, 0.3355, 0.057], ["C", 0.1667, 0.5, 0.0711], ["C", 0.3333, 0.8333, 0.0711], ["C", 0.1667, 1.0, 0.0711], ["C", 0.3333, 0.3333, 0.0711], ["C", 0.5, 0.6667, 0.0711], ["C", 0.5, 0.1667, 0.0711], ["C", 0.6667, 0.5, 0.0711], ["C", 0.8333, 0.8333, 0.0711], ["C", 0.6667, 1.0, 0.0711], ["C", 0.8333, 0.3333, 0.0711], ["C", 0.0, 0.6667, 0.0711], ["C", 0.0, 0.1667, 0.0711], ["Si", 0.1667, 0.5, 0.114], ["Si", 0.3333, 0.8333, 0.114], ["Si", 0.1667, 1.0, 0.114], ["Si", 0.3333, 0.3333, 0.114], ["Si", 0.5, 0.6667, 0.114], ["Si", 0.5, 0.1667, 0.114], ["Si", 0.6667, 0.5, 0.114], ["Si", 0.8333, 0.8333, 0.114], ["Si", 0.6667, 1.0, 0.114], ["Si", 0.8333, 0.3333, 0.114], ["Si", 0.0, 0.6667, 0.114], ["Si", 0.0, 0.1667, 0.114], ["C", 0.1667, 0.6667, 0.1283], ["C", 0.3333, 0.0, 0.1283], ["C", 0.1667, 0.1667, 0.1283], ["C", 0.3333, 0.5, 0.1283], ["C", 0.5, 0.8333, 0.1283], ["C", 0.5, 0.3333, 0.1283], ["C", 0.6667, 0.6667, 0.1283], ["C", 0.8333, 0.0, 0.1283], ["C", 0.6667, 0.1667, 0.1283], ["C", 0.8333, 0.5, 0.1283], ["C", 0.0, 0.8333, 0.1283], ["C", 0.0, 0.3333, 0.1283], ["Si", 0.1667, 0.6667, 0.171], ["Si", 0.3333, 0.0, 0.171], ["Si", 0.1667, 0.1667, 0.171], ["Si", 0.3333, 0.5, 0.171], ["Si", 0.5, 0.8333, 0.171], ["Si", 0.5, 0.3333, 0.171], ["Si", 0.6667, 0.6667, 0.171], ["Si", 0.8333, 0.0, 0.171], ["Si", 0.6667, 0.1667, 0.171], ["Si", 0.8333, 0.5, 0.171], ["Si", 0.0, 0.8333, 0.171], ["Si", 0.0, 0.3333, 0.171], ["C", 1.0, 0.5, 0.1851], ["C", 0.1667, 0.8333, 0.1851], ["C", 0.0, 0.0, 0.1851], ["C", 0.1667, 0.3333, 0.1851], ["C", 0.3333, 0.6667, 0.1851], ["C", 0.3333, 0.1667, 0.1851], ["C", 0.5, 0.5, 0.1851], ["C", 0.6667, 0.8333, 0.1851], ["C", 0.5, 1.0, 0.1851], ["C", 0.6667, 0.3333, 0.1851], ["C", 0.8333, 0.6667, 0.1851], ["C", 0.8333, 0.1667, 0.1851], ["Si", 1.0, 0.5, 0.228], ["Si", 0.1667, 0.8333, 0.228], ["Si", 0.0, 0.0, 0.228], ["Si", 0.1667, 0.3333, 0.228], ["Si", 0.3333, 0.6667, 0.228], ["Si", 0.3333, 0.1667, 0.228], ["Si", 0.5, 0.5, 0.228], ["Si", 0.6667, 0.8333, 0.228], ["Si", 0.5, 1.0, 0.228], ["Si", 0.6667, 0.3333, 0.228], ["Si", 0.8333, 0.6667, 0.228], ["Si", 0.8333, 0.1667, 0.228], ["C", 0.1667, 0.6667, 0.2422], ["C", 0.3333, 0.0, 0.2422], ["C", 0.1667, 0.1667, 0.2422], ["C", 0.3333, 0.5, 0.2422], ["C", 0.5, 0.8333, 0.2422], ["C", 0.5, 0.3333, 0.2422], ["C", 0.6667, 0.6667, 0.2422], ["C", 0.8333, 0.0, 0.2422], ["C", 0.6667, 0.1667, 0.2422], ["C", 0.8333, 0.5, 0.2422], ["C", 0.0, 0.8333, 0.2422], ["C", 0.0, 0.3333, 0.2422], ["H", 0.1667, 0.6667, 0.2664], ["H", 0.3333, 0.0, 0.2664], ["H", 0.1667, 0.1667, 0.2664], ["H", 0.3333, 0.5, 0.2664], ["H", 0.5, 0.8333, 0.2664], ["H", 0.5, 0.3333, 0.2664], ["H", 0.6667, 0.6667, 0.2664], ["H", 0.8333, 0.0, 0.2664], ["H", 0.6667, 0.1667, 0.2664], ["H", 0.8333, 0.5, 0.2664], ["H", 0.0, 0.8333, 0.2664], ["H", 0.0, 0.3333, 0.2664], ["O", 0.3125, 0.6375, 0.8661], ["O", 0.8943, 0.912, 0.7967], ["O", 0.1514, 0.8301, 0.7672], ["Si", 0.3855, 0.2121, 0.9253], ["O", 0.3581, 0.5282, 0.7143], ["O", 0.4422, 0.6189, 0.8121], ["O", 0.6734, 0.3542, 0.9643], ["Si", 0.5173, 0.8579, 0.6716], ["N", 0.8812, 0.685, 0.7561], ["O", 0.2965, 0.9065, 0.868], ["O", 0.7058, 0.2223, 0.9193], ["O", 0.2293, 0.2433, 0.6988], ["Si", 0.6376, 0.2408, 0.822], ["O", 0.8617, 0.5213, 0.9219], ["O", 0.1429, 0.808, 0.9642], ["O", 0.9347, 0.1838, 0.7699], ["O", 0.0349, 0.0213, 0.6597], ["N", 0.4497, 0.8022, 0.7637], ["O", 0.8139, 0.6477, 0.6568], ["Si", 0.5219, 0.527, 0.82], ["O", 0.2648, 0.2475, 0.9116], ["Si", 0.7015, 0.1028, 0.9419], ["Si", 0.1772, 0.5822, 0.8419], ["O", 0.7325, 0.2428, 0.6949], ["O", 0.2635, 0.9721, 0.813], ["Si", 0.153, 0.801, 0.8033], ["Ge", 0.0467, 0.866, 0.7381], ["O", 0.2231, 0.7046, 0.8156], ["O", 0.6938, 0.6342, 0.8154], ["Ge", 0.3369, 0.0615, 0.8467], ["Si", 0.5356, 0.9563, 0.7412], ["O", 0.6513, 0.8821, 0.8084], ["Si", 0.521, 0.3273, 0.7697], ["O", 0.5036, 0.5304, 0.9628], ["Si", 0.3635, 0.1058, 0.7269], ["O", 0.311, 0.1419, 0.6559], ["Si", 0.861, 0.2388, 0.7442], ["O", 0.7513, 0.5062, 0.8656], ["Si", 0.9322, 0.0654, 0.9296], ["O", 0.3323, 0.0432, 0.918], ["O", 0.8643, 0.3914, 0.7527], ["O", 0.3686, 0.7115, 0.6581], ["Si", 0.684, 0.9829, 0.8377], ["O", 0.5508, 0.02, 0.9624], ["Si", 0.888, 0.5425, 0.8421], ["O", 0.5821, 0.2366, 0.7881], ["Si", 0.9999, 0.6605, 0.9427], ["O", 0.9402, 0.8163, 0.7034], ["O", 0.9793, 0.0199, 0.9618], ["Si", 0.576, 0.3922, 0.8707], ["O", 0.1107, 0.2675, 0.8698], ["O", 0.0224, 0.5335, 0.9631], ["O", 0.8592, 0.1679, 0.6561], ["Ge", 0.0371, 0.2415, 0.8336], ["O", 0.9616, 0.2811, 0.7125], ["O", 0.0436, 0.0248, 0.7502], ["O", 0.6988, 0.0918, 0.7451], ["Si", 0.5032, 0.6731, 0.948], ["Si", 0.2707, 0.8801, 0.9043], ["Ge", 0.8536, 0.7301, 0.7938], ["O", 0.8276, 0.1896, 0.9672], ["O", 0.1859, 0.3597, 0.9646], ["Si", 0.4497, 0.757, 0.8863], ["O", 0.96, 0.4443, 0.6592], ["O", 0.6181, 0.0844, 0.829], ["O", 0.1056, 0.7522, 0.9128], ["O", 0.3736, 0.2212, 0.7521], ["Si", 0.5361, 0.7499, 0.788], ["N", 0.2035, 0.9919, 0.7106], ["Si", 0.9404, 0.6957, 0.6821], ["O", 0.4717, 0.481, 0.6589], ["Si", 0.1809, 0.0876, 0.6818], ["O", 0.6506, 0.8424, 0.6568], ["O", 0.5898, 0.8745, 0.8661], ["O", 0.2041, 0.0924, 0.861], ["O", 0.4805, 0.2015, 0.7013], ["O", 0.8559, 0.0984, 0.843], ["Ge", 0.1492, 0.411, 0.927], ["O", 0.003, 0.0155, 0.9029], ["O", 0.757, 0.002, 0.9258], ["O", 0.4695, 0.3969, 0.7962], ["Ge", 0.3167, 0.4146, 0.6826], ["O", 0.0297, 0.5564, 0.8595], ["Si", 0.892, 0.2955, 0.6806], ["O", 0.8009, 0.381, 0.8247], ["O", 0.4269, 0.0156, 0.7431], ["O", 0.4955, 0.4746, 0.8555], ["O", 0.1181, 0.4259, 0.8248], ["O", 0.6452, 0.8075, 0.9647], ["Si", 0.7109, 0.3756, 0.9278], ["O", 0.094, 0.7667, 0.6606], ["O", 0.8718, 0.6812, 0.9627], ["N", 0.5195, 0.0148, 0.6599], ["Si", 0.1415, 0.1508, 0.8862], ["O", 0.8949, 0.5585, 0.7058], ["N", 0.515, 0.2347, 0.849], ["Si", 0.5813, 0.1847, 0.6771], ["O", 0.9963, 0.235, 0.9235], ["O", 0.3918, 0.8319, 0.9107], ["Ge", 0.4754, 0.6931, 0.7322], ["O", 0.1017, 0.1682, 0.8069], ["O", 0.3691, 0.2081, 0.9621], ["Si", 0.9901, 0.0691, 0.7798], ["O", 0.6477, 0.4338, 0.7465], ["N", 0.5515, 0.3476, 0.9096], ["O", 0.3634, 0.6742, 0.9641], ["N", 0.5304, 0.855, 0.7094], ["O", 0.6312, 0.3156, 0.6533], ["N", 0.9726, 0.7004, 0.8194], ["Si", 0.824, 0.5168, 0.7405], ["O", 0.1746, 0.3773, 0.6564], ["O", 0.5897, 0.6762, 0.7605], ["O", 0.5041, 0.6772, 0.9116]]}, "structure_after_r2scan": {"lattice_angstrom": [[9.228, 5.328, 0.0], [-9.228, 5.328, 0.0], [0.0, 0.0, 44.182]], "sites_fractional": [["Si", 0.9893, 0.4832, 0.6221], ["Si", 0.1462, 0.8125, 0.624], ["Si", 0.003, 0.0006, 0.622], ["Si", 0.1663, 0.3384, 0.6194], ["Si", 0.3355, 0.6705, 0.6207], ["Si", 0.3259, 0.158, 0.6192], ["Si", 0.4907, 0.4919, 0.6209], ["Si", 0.6632, 0.8301, 0.6195], ["Si", 0.4995, 0.0002, 0.6198], ["Si", 0.6578, 0.3272, 0.6174], ["Si", 0.8242, 0.6589, 0.62], ["Si", 0.8345, 0.1613, 0.6189], ["C", 0.1593, 0.6561, 0.6086], ["C", 0.3237, 0.9878, 0.6077], ["C", 0.1642, 0.1677, 0.6061], ["C", 0.3328, 0.5027, 0.6057], ["C", 0.499, 0.8341, 0.6049], ["C", 0.4916, 0.328, 0.605], ["C", 0.6594, 0.6602, 0.6069], ["C", 0.8334, 0.9943, 0.6066], ["C", 0.6668, 0.1641, 0.6051], ["C", 0.8295, 0.4949, 0.6063], ["C", 0.9937, 0.829, 0.6072], ["C", 0.9974, 0.3284, 0.6049], ["Si", 0.1652, 0.6647, 0.5644], ["Si", 0.3307, 0.9964, 0.5641], ["Si", 0.166, 0.1671, 0.5634], ["Si", 0.3337, 0.5009, 0.5633], ["Si", 0.4998, 0.8337, 0.5629], ["Si", 0.4979, 0.3327, 0.5629], ["Si", 0.6649, 0.6652, 0.5636], ["Si", 0.8339, 0.9989, 0.5635], ["Si", 0.6669, 0.1659, 0.5628], ["Si", 0.8334, 0.4992, 0.5634], ["Si", 0.9994, 0.8331, 0.564], ["Si", 0.9998, 0.333, 0.5629], ["C", 0.1667, 0.5, 0.5491], ["C", 0.3333, 0.8333, 0.5491], ["C", 0.1667, 1.0, 0.5491], ["C", 0.3333, 0.3333, 0.5491], ["C", 0.5, 0.6667, 0.5491], ["C", 0.5, 0.1667, 0.5491], ["C", 0.6667, 0.5, 0.5491], ["C", 0.8333, 0.8333, 0.5491], ["C", 0.6667, 1.0, 0.5491], ["C", 0.8333, 0.3333, 0.5491], ["C", 0.0, 0.6667, 0.5491], ["C", 0.0, 0.1667, 0.5491], ["Si", 0.1667, 0.5, 0.5063], ["Si", 0.3333, 0.8333, 0.5063], ["Si", 0.1667, 1.0, 0.5063], ["Si", 0.3333, 0.3333, 0.5063], ["Si", 0.5, 0.6667, 0.5063], ["Si", 0.5, 0.1667, 0.5063], ["Si", 0.6667, 0.5, 0.5063], ["Si", 0.8333, 0.8333, 0.5063], ["Si", 0.6667, 1.0, 0.5063], ["Si", 0.8333, 0.3333, 0.5063], ["Si", 0.0, 0.6667, 0.5063], ["Si", 0.0, 0.1667, 0.5063], ["C", 0.1667, 0.6667, 0.492], ["C", 0.3333, 0.0, 0.492], ["C", 0.1667, 0.1667, 0.492], ["C", 0.3333, 0.5, 0.492], ["C", 0.5, 0.8333, 0.492], ["C", 0.5, 0.3333, 0.492], ["C", 0.6667, 0.6667, 0.492], ["C", 0.8333, 0.0, 0.492], ["C", 0.6667, 0.1667, 0.492], ["C", 0.8333, 0.5, 0.492], ["C", 0.0, 0.8333, 0.492], ["C", 0.0, 0.3333, 0.492], ["Si", 0.1667, 0.6667, 0.4493], ["Si", 0.3333, 0.0, 0.4493], ["Si", 0.1667, 0.1667, 0.4493], ["Si", 0.3333, 0.5, 0.4493], ["Si", 0.5, 0.8333, 0.4493], ["Si", 0.5, 0.3333, 0.4493], ["Si", 0.6667, 0.6667, 0.4493], ["Si", 0.8333, 0.0, 0.4493], ["Si", 0.6667, 0.1667, 0.4493], ["Si", 0.8333, 0.5, 0.4493], ["Si", 0.0, 0.8333, 0.4493], ["Si", 0.0, 0.3333, 0.4493], ["C", 1.0, 0.5, 0.4352], ["C", 0.1667, 0.8333, 0.4352], ["C", 0.0, 0.0, 0.4352], ["C", 0.1667, 0.3333, 0.4352], ["C", 0.3333, 0.6667, 0.4352], ["C", 0.3333, 0.1667, 0.4352], ["C", 0.5, 0.5, 0.4352], ["C", 0.6667, 0.8333, 0.4352], ["C", 0.5, 1.0, 0.4352], ["C", 0.6667, 0.3333, 0.4352], ["C", 0.8333, 0.6667, 0.4352], ["C", 0.8333, 0.1667, 0.4352], ["Si", 1.0, 0.5, 0.3923], ["Si", 0.1667, 0.8333, 0.3923], ["Si", 0.0, 0.0, 0.3923], ["Si", 0.1667, 0.3333, 0.3923], ["Si", 0.3333, 0.6667, 0.3923], ["Si", 0.3333, 0.1667, 0.3923], ["Si", 0.5, 0.5, 0.3923], ["Si", 0.6667, 0.8333, 0.3923], ["Si", 0.5, 1.0, 0.3923], ["Si", 0.6667, 0.3333, 0.3923], ["Si", 0.8333, 0.6667, 0.3923], ["Si", 0.8333, 0.1667, 0.3923], ["C", 0.1667, 0.6667, 0.378], ["C", 0.3333, 0.0, 0.378], ["C", 0.1667, 0.1667, 0.378], ["C", 0.3333, 0.5, 0.378], ["C", 0.5, 0.8333, 0.378], ["C", 0.5, 0.3333, 0.378], ["C", 0.6667, 0.6667, 0.378], ["C", 0.8333, 0.0, 0.378], ["C", 0.6667, 0.1667, 0.378], ["C", 0.8333, 0.5, 0.378], ["C", 0.0, 0.8333, 0.378], ["C", 0.0, 0.3333, 0.378], ["H", 0.1667, 0.6667, 0.3538], ["H", 0.3333, 0.0, 0.3538], ["H", 0.1667, 0.1667, 0.3538], ["H", 0.3333, 0.5, 0.3538], ["H", 0.5, 0.8333, 0.3538], ["H", 0.5, 0.3333, 0.3538], ["H", 0.6667, 0.6667, 0.3538], ["H", 0.8333, 0.0, 0.3538], ["H", 0.6667, 0.1667, 0.3538], ["H", 0.8333, 0.5, 0.3538], ["H", 0.0, 0.8333, 0.3538], ["H", 0.0, 0.3333, 0.3538], ["Si", 0.0064, 0.5067, 0.9995], ["Si", 0.1664, 0.8332, 0.9987], ["Si", 0.9988, 0.0059, 0.9978], ["Si", 0.1726, 0.3407, 0.9999], ["Si", 0.3388, 0.67, 0.0003], ["Si", 0.3403, 0.1739, 0.9976], ["Si", 0.5033, 0.505, 0.9995], ["Si", 0.6668, 0.8315, 0.0004], ["Si", 0.5115, 0.0058, 0.9983], ["Si", 0.6716, 0.3407, 0.0002], ["Si", 0.8428, 0.6727, 0.9986], ["Si", 0.8357, 0.1738, 0.0025], ["C", 0.172, 0.6697, 0.0145], ["C", 0.3381, 0.0028, 0.011], ["C", 0.1695, 0.1687, 0.0125], ["C", 0.3377, 0.5036, 0.0153], ["C", 0.503, 0.8373, 0.0146], ["C", 0.5025, 0.3378, 0.0137], ["C", 0.6726, 0.6678, 0.014], ["C", 0.8323, 0.0016, 0.014], ["C", 0.6677, 0.1722, 0.0153], ["C", 0.8384, 0.5044, 0.0143], ["C", 0.003, 0.841, 0.0138], ["C", 0.0044, 0.3386, 0.0145], ["Si", 0.1681, 0.6674, 0.0567], ["Si", 0.3346, 0.0007, 0.0555], ["Si", 0.1675, 0.1669, 0.0559], ["Si", 0.3344, 0.5009, 0.0571], ["Si", 0.5006, 0.8346, 0.0568], ["Si", 0.5005, 0.3346, 0.0565], ["Si", 0.6684, 0.6668, 0.0566], ["Si", 0.8333, 0.9997, 0.0567], ["Si", 0.6665, 0.1677, 0.0572], ["Si", 0.8345, 0.5011, 0.0566], ["Si", 0.0007, 0.8354, 0.0563], ["Si", 0.0014, 0.3353, 0.0569], ["C", 0.1667, 0.5, 0.0711], ["C", 0.3333, 0.8333, 0.0711], ["C", 0.1667, 1.0, 0.0711], ["C", 0.3333, 0.3333, 0.0711], ["C", 0.5, 0.6667, 0.0711], ["C", 0.5, 0.1667, 0.0711], ["C", 0.6667, 0.5, 0.0711], ["C", 0.8333, 0.8333, 0.0711], ["C", 0.6667, 1.0, 0.0711], ["C", 0.8333, 0.3333, 0.0711], ["C", 0.0, 0.6667, 0.0711], ["C", 0.0, 0.1667, 0.0711], ["Si", 0.1667, 0.5, 0.114], ["Si", 0.3333, 0.8333, 0.114], ["Si", 0.1667, 1.0, 0.114], ["Si", 0.3333, 0.3333, 0.114], ["Si", 0.5, 0.6667, 0.114], ["Si", 0.5, 0.1667, 0.114], ["Si", 0.6667, 0.5, 0.114], ["Si", 0.8333, 0.8333, 0.114], ["Si", 0.6667, 1.0, 0.114], ["Si", 0.8333, 0.3333, 0.114], ["Si", 0.0, 0.6667, 0.114], ["Si", 0.0, 0.1667, 0.114], ["C", 0.1667, 0.6667, 0.1283], ["C", 0.3333, 0.0, 0.1283], ["C", 0.1667, 0.1667, 0.1283], ["C", 0.3333, 0.5, 0.1283], ["C", 0.5, 0.8333, 0.1283], ["C", 0.5, 0.3333, 0.1283], ["C", 0.6667, 0.6667, 0.1283], ["C", 0.8333, 0.0, 0.1283], ["C", 0.6667, 0.1667, 0.1283], ["C", 0.8333, 0.5, 0.1283], ["C", 0.0, 0.8333, 0.1283], ["C", 0.0, 0.3333, 0.1283], ["Si", 0.1667, 0.6667, 0.171], ["Si", 0.3333, 0.0, 0.171], ["Si", 0.1667, 0.1667, 0.171], ["Si", 0.3333, 0.5, 0.171], ["Si", 0.5, 0.8333, 0.171], ["Si", 0.5, 0.3333, 0.171], ["Si", 0.6667, 0.6667, 0.171], ["Si", 0.8333, 0.0, 0.171], ["Si", 0.6667, 0.1667, 0.171], ["Si", 0.8333, 0.5, 0.171], ["Si", 0.0, 0.8333, 0.171], ["Si", 0.0, 0.3333, 0.171], ["C", 1.0, 0.5, 0.1851], ["C", 0.1667, 0.8333, 0.1851], ["C", 0.0, 0.0, 0.1851], ["C", 0.1667, 0.3333, 0.1851], ["C", 0.3333, 0.6667, 0.1851], ["C", 0.3333, 0.1667, 0.1851], ["C", 0.5, 0.5, 0.1851], ["C", 0.6667, 0.8333, 0.1851], ["C", 0.5, 1.0, 0.1851], ["C", 0.6667, 0.3333, 0.1851], ["C", 0.8333, 0.6667, 0.1851], ["C", 0.8333, 0.1667, 0.1851], ["Si", 1.0, 0.5, 0.228], ["Si", 0.1667, 0.8333, 0.228], ["Si", 0.0, 0.0, 0.228], ["Si", 0.1667, 0.3333, 0.228], ["Si", 0.3333, 0.6667, 0.228], ["Si", 0.3333, 0.1667, 0.228], ["Si", 0.5, 0.5, 0.228], ["Si", 0.6667, 0.8333, 0.228], ["Si", 0.5, 1.0, 0.228], ["Si", 0.6667, 0.3333, 0.228], ["Si", 0.8333, 0.6667, 0.228], ["Si", 0.8333, 0.1667, 0.228], ["C", 0.1667, 0.6667, 0.2422], ["C", 0.3333, 0.0, 0.2422], ["C", 0.1667, 0.1667, 0.2422], ["C", 0.3333, 0.5, 0.2422], ["C", 0.5, 0.8333, 0.2422], ["C", 0.5, 0.3333, 0.2422], ["C", 0.6667, 0.6667, 0.2422], ["C", 0.8333, 0.0, 0.2422], ["C", 0.6667, 0.1667, 0.2422], ["C", 0.8333, 0.5, 0.2422], ["C", 0.0, 0.8333, 0.2422], ["C", 0.0, 0.3333, 0.2422], ["H", 0.1667, 0.6667, 0.2664], ["H", 0.3333, 0.0, 0.2664], ["H", 0.1667, 0.1667, 0.2664], ["H", 0.3333, 0.5, 0.2664], ["H", 0.5, 0.8333, 0.2664], ["H", 0.5, 0.3333, 0.2664], ["H", 0.6667, 0.6667, 0.2664], ["H", 0.8333, 0.0, 0.2664], ["H", 0.6667, 0.1667, 0.2664], ["H", 0.8333, 0.5, 0.2664], ["H", 0.0, 0.8333, 0.2664], ["H", 0.0, 0.3333, 0.2664], ["O", 0.3085, 0.6221, 0.865], ["O", 0.8905, 0.8972, 0.7957], ["O", 0.1215, 0.7965, 0.7666], ["Si", 0.3798, 0.1991, 0.9247], ["O", 0.3585, 0.5206, 0.7138], ["O", 0.4351, 0.6013, 0.8106], ["O", 0.6682, 0.3456, 0.9637], ["Si", 0.5154, 0.8501, 0.6713], ["N", 0.8824, 0.6729, 0.7569], ["O", 0.2782, 0.8872, 0.8664], ["O", 0.7076, 0.2176, 0.9185], ["O", 0.2292, 0.2385, 0.6981], ["Si", 0.6293, 0.2226, 0.8213], ["O", 0.8547, 0.5148, 0.9212], ["O", 0.1385, 0.8017, 0.9634], ["O", 0.9181, 0.1619, 0.7689], ["O", 0.0336, 0.0155, 0.6592], ["N", 0.4464, 0.7869, 0.7634], ["O", 0.8103, 0.6427, 0.6567], ["Si", 0.5132, 0.5096, 0.8197], ["O", 0.2634, 0.2358, 0.9097], ["Si", 0.701, 0.0979, 0.9416], ["Si", 0.1713, 0.5647, 0.8415], ["O", 0.7358, 0.2434, 0.6942], ["O", 0.2501, 0.9539, 0.8112], ["Si", 0.1416, 0.7806, 0.8042], ["Ge", 0.0448, 0.8665, 0.7361], ["O", 0.2151, 0.6868, 0.8149], ["O", 0.6852, 0.6168, 0.8148], ["Ge", 0.3238, 0.0448, 0.8457], ["Si", 0.5266, 0.9413, 0.741], ["O", 0.6497, 0.8651, 0.8084], ["Si", 0.5191, 0.316, 0.7692], ["O", 0.5012, 0.5238, 0.9624], ["Si", 0.3602, 0.0923, 0.7265], ["O", 0.3103, 0.1373, 0.6556], ["Si", 0.853, 0.2231, 0.7431], ["O", 0.7417, 0.4856, 0.8646], ["Si", 0.9299, 0.0571, 0.9292], ["O", 0.3273, 0.0316, 0.9159], ["O", 0.8622, 0.3789, 0.7518], ["O", 0.3662, 0.7069, 0.6574], ["Si", 0.6762, 0.9678, 0.8373], ["O", 0.5496, 0.0168, 0.9616], ["Si", 0.8795, 0.5196, 0.8423], ["O", 0.5803, 0.2249, 0.7868], ["Si", 0.993, 0.653, 0.9426], ["O", 0.9297, 0.804, 0.7037], ["O", 0.9769, 0.0118, 0.9612], ["Si", 0.5667, 0.3726, 0.8703], ["O", 0.1054, 0.2569, 0.8689], ["O", 0.0155, 0.5257, 0.9627], ["O", 0.8584, 0.1639, 0.6555], ["Ge", 0.029, 0.2281, 0.8334], ["O", 0.958, 0.2682, 0.712], ["O", 0.0388, 0.018, 0.7495], ["O", 0.6861, 0.0843, 0.743], ["Si", 0.5009, 0.6664, 0.948], ["Si", 0.2607, 0.8664, 0.9032], ["Ge", 0.8469, 0.7167, 0.7956], ["O", 0.8283, 0.1843, 0.9665], ["O", 0.1812, 0.3531, 0.9642], ["Si", 0.4425, 0.7425, 0.886], ["O", 0.9609, 0.4406, 0.659], ["O", 0.6076, 0.0641, 0.8262], ["O", 0.0964, 0.7406, 0.912], ["O", 0.3735, 0.2108, 0.7509], ["Si", 0.5336, 0.7358, 0.7879], ["N", 0.1992, 0.9847, 0.7094], ["Si", 0.9366, 0.6879, 0.6816], ["O", 0.4697, 0.4761, 0.6582], ["Si", 0.1796, 0.0846, 0.6808], ["O", 0.648, 0.8348, 0.6563], ["O", 0.5807, 0.8603, 0.8654], ["O", 0.192, 0.0799, 0.8588], ["O", 0.4799, 0.1852, 0.7015], ["O", 0.8478, 0.0853, 0.8418], ["Ge", 0.1376, 0.4088, 0.9285], ["O", 0.9975, 0.0048, 0.9021], ["O", 0.7554, 0.9972, 0.9249], ["O", 0.4644, 0.3843, 0.7949], ["Ge", 0.3157, 0.4097, 0.6818], ["O", 0.0231, 0.5368, 0.8591], ["Si", 0.8939, 0.2909, 0.68], ["O", 0.7943, 0.3614, 0.824], ["O", 0.4073, 0.9887, 0.7428], ["O", 0.4863, 0.455, 0.8547], ["O", 0.1119, 0.4116, 0.8231], ["O", 0.6429, 0.8024, 0.964], ["Si", 0.7062, 0.3673, 0.9275], ["O", 0.0885, 0.7599, 0.6602], ["O", 0.8668, 0.6756, 0.9623], ["N", 0.5215, 0.0086, 0.6594], ["Si", 0.1358, 0.14, 0.8855], ["O", 0.8927, 0.551, 0.7056], ["N", 0.5049, 0.2161, 0.8476], ["Si", 0.5828, 0.1765, 0.6768], ["O", 0.9987, 0.2267, 0.9223], ["O", 0.3819, 0.8186, 0.9091], ["Ge", 0.4766, 0.6831, 0.7318], ["O", 0.0935, 0.157, 0.806], ["O", 0.3616, 0.195, 0.9612], ["Si", 0.9819, 0.0564, 0.7797], ["O", 0.6473, 0.4271, 0.7458], ["N", 0.5457, 0.3331, 0.9089], ["O", 0.361, 0.6687, 0.9635], ["N", 0.5267, 0.8438, 0.709], ["O", 0.6243, 0.3055, 0.6531], ["N", 0.9629, 0.6788, 0.8194], ["Si", 0.8218, 0.5002, 0.7397], ["O", 0.1726, 0.3722, 0.6561], ["O", 0.5966, 0.672, 0.7596], ["O", 0.4987, 0.6666, 0.9114]]}, "definitions": "The barrier for holes is the channel's valence edge less the insulator's, and that for electrons is the insulator's conduction edge less the channel's. By our own rule, the glass's valence edge passes over one filled level for every 20 anions, which in oxides usually puts it 0.2 to 0.7 eV under the highest, and with nitrogen can put it further. Its conduction edge passes over up to as many empty levels that are spread over fewer than ten atoms.", "run_times": ["r²SCAN and HSE06 on the channel's crystal (8 atoms): 8 s on 16 vCPUs (Intel Xeon).", "melt, quench and vibrations of the glass with PET-MAD, 6 runs (116 atoms): 2,434 to 2,591 s each on 4 vCPUs (AMD EPYC).", "r²SCAN relaxation of the glass in the DFT code, with no result: 590 s on 16 vCPUs (AMD EPYC).", "r²SCAN relaxation of the glass in the DFT code, 5 runs (116 atoms): 191 to 899 s each on 16 vCPUs (AMD EPYC).", "levels of the glass in the DFT code, once with HSE06 and twice with dielectric-dependent PBE0, 5 runs (116 atoms): 229 to 777 s each on 16 vCPUs (AMD EPYC, Intel Xeon).", "melt and quench of the insulator on the channel with PET-MAD, 10 runs (281 atoms): 717 to 2,177 s each on 16 vCPUs (AMD EPYC, Intel Xeon).", "r²SCAN relaxation of the stack in the DFT code, 10 runs (377 atoms): 164 to 499 s each on 16 vCPUs (AMD EPYC, Intel Xeon)."]}